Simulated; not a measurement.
{"formula": "Cu2Ga2SeS3", "space_group": "C2", "property": "Raman spectrum", "method": {"name": "harmonic modes at Γ, from force constants, Born charges and Raman tensors by perturbation theory in r²SCAN, with Placzek's formula for a powder's areas at 532 nm and 300 K, off resonance", "program": "The DFT code, with our own scripts for the modes, their symmetries and their areas", "known_error": "In our tests on 40 insulators, half of 110 measured Raman lines were met within 1.4%, and nine in ten within 7%; the line of largest area was the one that is measured strongest in 8 of 10 crystals (whose spectra we took from memory), and no efficiency was set against a measured one."}, "notes": ["Strongest means of largest area. Widths aren't calculated, and a narrow line may stand taller.", "Only a few kinds of bond are examined in naming a mode's motion, so it may also stretch others.", "The remaining notes are on the crystal's structure and ground state.", "r²SCAN puts Cu's and Ag's filled d levels too high, so such a compound's gap is typically 0.6 to 1.1 eV too narrow, and can close."], "caution": "Some of these results are doubtful; see the notes after them.", "values": {"lines_allowed_by_symmetry": 21, "strongest_line_cm-1": 312, "strongest_line_percent_of_area": 30, "strongest_line_efficiency_1e-9_per_cm_per_sr": 3500, "total_efficiency_1e-9_per_cm_per_sr": 12000, "lines": [{"frequency_cm-1": 75, "symmetry": "B", "area_percent_of_strongest": 3, "kinetic_energy_and_motion": "Cu 68%"}, {"frequency_cm-1": 82, "symmetry": "A", "area_percent_of_strongest": "<1", "kinetic_energy_and_motion": "Cu 70%"}, {"frequency_cm-1": 97, "symmetry": "B", "area_percent_of_strongest": 2, "kinetic_energy_and_motion": "Cu 52%, Ga 32%"}, {"frequency_cm-1": 103, "symmetry": "A", "area_percent_of_strongest": 2, "kinetic_energy_and_motion": "Cu 72%, Ga 18%"}, {"frequency_cm-1": 111, "symmetry": "B", "area_percent_of_strongest": "<1", "kinetic_energy_and_motion": "Ga 51%, Cu 25%"}, {"frequency_cm-1": 118, "symmetry": "A", "area_percent_of_strongest": "<1", "kinetic_energy_and_motion": "Ga 56%, Cu 31%"}, {"frequency_cm-1": 155, "symmetry": "A", "area_percent_of_strongest": 8, "kinetic_energy_and_motion": "Cu 55%, Ga 24%, Se 19%"}, {"frequency_cm-1": 168, "symmetry": "B", "area_percent_of_strongest": 7, "kinetic_energy_and_motion": "Cu 49%, Ga 41%"}, {"frequency_cm-1": 185, "symmetry": "B", "area_percent_of_strongest": 22, "kinetic_energy_and_motion": "Se 68%, Cu 28%"}, {"frequency_cm-1": 192, "symmetry": "A", "area_percent_of_strongest": 4, "kinetic_energy_and_motion": "Ga 58%, Cu 26%"}, {"frequency_cm-1": 241, "symmetry": "A", "area_percent_of_strongest": 73, "kinetic_energy_and_motion": "Ga 46%, Se 43%"}, {"frequency_cm-1": 241, "symmetry": "B", "area_percent_of_strongest": 21, "kinetic_energy_and_motion": "Se 49%, Ga 37%"}, {"frequency_cm-1": 268, "symmetry": "A", "area_percent_of_strongest": 28, "kinetic_energy_and_motion": "S 80%, Cu 16%; stretches Cu–S"}, {"frequency_cm-1": 268, "symmetry": "B", "area_percent_of_strongest": 33, "kinetic_energy_and_motion": "S 71%; stretches Cu–S"}, {"frequency_cm-1": 287, "symmetry": "B", "area_percent_of_strongest": 4, "kinetic_energy_and_motion": "S 92%; stretches Cu–S"}, {"frequency_cm-1": 312, "symmetry": "A", "area_percent_of_strongest": 100, "kinetic_energy_and_motion": "S 83%, Ga 15%; stretches Ga–S and Cu–S"}, {"frequency_cm-1": 322, "symmetry": "B", "area_percent_of_strongest": 6, "kinetic_energy_and_motion": "S 70%, Ga 28%; stretches Ga–S"}, {"frequency_cm-1": 337, "symmetry": "A", "area_percent_of_strongest": 6, "kinetic_energy_and_motion": "S 79%, Ga 20%; stretches Ga–S"}, {"frequency_cm-1": 342, "symmetry": "B", "area_percent_of_strongest": 5, "kinetic_energy_and_motion": "S 94%; stretches Ga–S"}, {"frequency_cm-1": 346, "symmetry": "A", "area_percent_of_strongest": 4, "kinetic_energy_and_motion": "S 80%, Ga 19%; stretches Ga–S"}, {"frequency_cm-1": 350, "symmetry": "B", "area_percent_of_strongest": 2, "kinetic_energy_and_motion": "S 82%, Ga 18%; stretches Ga–S"}], "optical_modes_by_where_symmetry_allows_them": {"Raman and infrared": "10A + 11B"}, "mean_electronic_permittivity": 7.86}, "structure": {"cell": {"a": 11.926, "b": 5.38, "c": 5.397, "beta": 116.67}, "sites": [["Cu", "4c", 0.1324, 0, 0.8679], ["Ga", "4c", 0.1267, 0.4804, 0.3825], ["Se", "2a", 0, 0.7444, 0], ["S", "2b", 0, 0.2353, 0.5], ["S", "4c", 0.2498, 0.2355, 0.2522]], "relaxed_in": "r²SCAN", "starting_structure": "a calculated one from the Open Quantum Materials Database"}, "ground_state": {"method": "r²SCAN", "program": "dft", "energy_above_hull_meV_per_atom": 5, "magnetic_order": "none"}, "notes_on_the_results": {"notes": ["The line at 241 cm⁻¹ is 73% as strong as the strongest, so the calculation's error could make them change places.", "In the vibration at 312 cm⁻¹, with the largest move of an atom taken as 0.1 Å, the first-order changes of length include +0.03 to +0.06 Å for Cu–S (2.29 Å long), −0.08 to −0.03 Å for Ga–S (2.30 to 2.31 Å long) and +0.03 Å for Ga–Se (2.40 Å long).", "For the three strongest lines, the sites with at least 15% of the kinetic energy are: S2 (46%), S1 (38%) and Ga (15%) in the A line at 312 cm⁻¹; Ga (46%) and Se (43%) in the A line at 241 cm⁻¹; S1 (41%) and S2 (30%) in the B line at 268 cm⁻¹. An element's sites are numbered in the structure's order.", "With a least direct gap of only 1.07 eV in r²SCAN, the Raman strengths are rough, and in our test a gap of 1.2 eV gave ZnO the wrong strongest line. They grow fast as a gap narrows, so any error in the gap shows in them, and a laser of 2.33 eV that is near the real gap, or above it, gives other strengths, by resonance.", "Polar modes are given at their transverse frequencies, with only the Raman area that is scattered within about 15 cm⁻¹ of those. Their longitudinal and oblique waves scatter at other frequencies, up to 378 cm⁻¹, and are left out of the lines, the total and the shares.", "A separate calculation of its harmonic spectrum, by frozen waves, found no imaginary mode at its own wavevectors."]}, "run_times": {"this_property": ["r²SCAN DFPT Γ-point phonons, permittivity and Born charges with their ground state (8 atoms, 128 k-points, 432-point k-mesh for the density and further k-points of its own for the field's response): 2.0 min on 16 vCPUs (AMD EPYC).", "r²SCAN DFPT Raman tensors and χ⁽²⁾ with their ground state (8 atoms, 5×5×5 k-mesh, 10×10×10 k-mesh for the density and further k-points of its own for the field's response): 10 min on 16 vCPUs (AMD EPYC).", "Together these used 3.3 vCPU-hours."]}}